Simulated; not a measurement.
{"formula": "Nb3Ru3Ir2", "space_group": "Pmmm", "property": "Mössbauer parameters", "of": {"nucleus": "99Ru"}, "method": {"name": "r²SCAN", "program": "dft", "known_error": "In our tests its isomer shifts missed 11 measured ones by 0.06 mm/s on average, of a range of 1.9."}, "notes": ["The parameters are for atoms at rest. Velocities are for the γ ray of 89.4 keV. The coupling is eQVzz, for the excited level's tabulated quadrupole moment Q of +231 mb (Stone, IAEA, INDC(NDS)-0833, 2021). A site's number counts its element's sites in the structure's order.", "The isomer shift is against Ru metal, from the density at the nucleus by a straight line that is fitted to the measured shifts of 11 sites. Four of those are complex ions, which we calculated in salts of our own choice. We haven't compared this nucleus's calculated couplings with measured ones.", "Spin–orbit coupling is left out, which can move the gradients at and beside Ir. In our tests it moved some heavy elements' by next to nothing, and Bi's in Bi₂Se₃ by over half.", "Where the asymmetry is near 1, the signs and Vzz's axis say little."], "structure": {"cell": {"a": 3.786, "b": 3.948, "c": 8.191}, "sites": [["Nb", "1a", 0, 0, 0], ["Nb", "2r", 0, 0.5, 0.2767], ["Ru", "1c", 0, 0, 0.5], ["Ru", "1f", 0.5, 0.5, 0], ["Ru", "1h", 0.5, 0.5, 0.5], ["Ir", "2s", 0.5, 0, 0.2558]], "relaxed_in": "r²SCAN", "starting_structure": "a calculated one from the Alexandria database"}, "values": {"sites": {"Ru1": {"isomer_shift_mm_per_s": -0.01, "quadrupole_coupling_mm_per_s": 0.17, "Vzz_1e21_V_per_m2": 2.14, "asymmetry": 0.85, "Vzz_axis": "along b"}, "Ru2": {"isomer_shift_mm_per_s": -0.08, "quadrupole_coupling_mm_per_s": 0.5, "Vzz_1e21_V_per_m2": 6.42, "asymmetry": 0.29, "Vzz_axis": "along a"}, "Ru3": {"isomer_shift_mm_per_s": 0.02, "quadrupole_coupling_mm_per_s": -0.29, "Vzz_1e21_V_per_m2": -3.75, "asymmetry": 0.45, "Vzz_axis": "along b"}}, "mean_isomer_shift_mm_per_s": -0.02}, "ground_state": {"method": "r²SCAN", "program": "dft", "energy_above_hull_meV_per_atom": 41, "magnetic_order": "none"}, "notes_on_the_results": {"notes": ["By Löwdin's projections, Ru1's d orbitals hold 7.28 electrons, and dxy + dx²−y² − (dxz + dyz)/2 − dz² is +0.07, with z along the axis of Vzz; Ru2's d orbitals hold 7.31 electrons, and dxy + dx²−y² − (dxz + dyz)/2 − dz² is −0.06, with z along the axis of Vzz; Ru3's d orbitals hold 7.29 electrons, and dxy + dx²−y² − (dxz + dyz)/2 − dz² is +0.03, with z along the axis of Vzz. These counts move charge from anions to cations, so they compare only between sites with like neighbours, and to about 0.03 electron. A positive imbalance makes Vzz more positive, but uneven p orbitals, which aren't counted, often outweigh it."]}, "run_times": {"this_property": ["r²SCAN single point with electric field gradients, 2 runs (8 atoms): 17 s (1,560 k-points) and 25 s (3,150 k-points) on 16 vCPUs (AMD EPYC).", "r²SCAN single point (8 atoms, 720 k-points): 54 s on 4 vCPUs (Intel Xeon).", "Together these used 15 vCPU-minutes."]}}